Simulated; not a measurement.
{"formula": "NH4BePO4", "space_group": "Pna2_1", "property": "infrared spectrum", "method": {"name": "r²SCAN, from the harmonic vibrations at Γ and the Born charges", "program": "dft", "known_error": "In our tests of r²SCAN on 200 measured infrared and Raman lines of 41 crystals, half of the frequencies were within 1.6% and nine in ten within 7%, soft ones worst, but no intensity was compared with a measurement."}, "notes": ["By symmetry, the optical modes are 33A2, seen in Raman spectra alone; and 32A1 + 32B1 + 32B2, seen in both Raman and infrared spectra.", "Only a few kinds of bond are examined in naming a mode's motion, so it may also stretch others.", "The lines are at their harmonic, transverse frequencies. Stability away from Γ wasn't calculated. Intensities are areas, averaged over directions and for a mole of the formula as it's written. A relative one has the largest as 100, and is null where symmetry forbids the line. Brackets give the direction of the field that is absorbed. Only the main shares of the kinetic energy are given.", "Harmonic stretches of bonds to H lie several per cent above the real ones.", "The remaining notes are on the crystal's structure and ground state.", "The gap in r²SCAN is typically 20 to 30% too narrow, by our tests."], "structure": {"cell": {"a": 8.721, "b": 8.588, "c": 4.936}, "sites": [["N", "4a", 0.0039, 0.1946, 0], ["H", "4a", 0.0068, 0.2938, 0.1146], ["H", "4a", 0.01, 0.2251, 0.8001], ["H", "4a", 0.0976, 0.8627, 0.5436], ["H", "4a", 0.0993, 0.1295, 0.0539], ["Be", "4a", 0.1748, 0.4072, 0.4858], ["P", "4a", 0.1841, 0.5855, 0.9862], ["O", "4a", 0.0104, 0.6076, 0.9929], ["O", "4a", 0.2328, 0.455, 0.1833], ["O", "4a", 0.2357, 0.5383, 0.6986], ["O", "4a", 0.2385, 0.2373, 0.5673]], "relaxed_in": "r²SCAN", "starting_structure": "a calculated one from the Materials Project"}, "values": {"infrared_active_lines": 96, "strongest_line_cm-1": 3171, "its_intensity_km_per_mol": 1493, "total_intensity_km_per_mol": 9562, "highest_polar_longitudinal_frequency_cm-1": 3437, "lines": [{"frequency_cm-1": 52, "symmetry": "A2", "relative_intensity": null, "raman_active": true, "kinetic_energy": "O 91%"}, {"frequency_cm-1": 68, "symmetry": "A1 (∥ c)", "relative_intensity": 0, "raman_active": true, "kinetic_energy": "O 75%, P 18%"}, {"frequency_cm-1": 107, "symmetry": "A2", "relative_intensity": null, "raman_active": true, "kinetic_energy": "O 67%, P 22%"}, {"frequency_cm-1": 122, "symmetry": "B2 (∥ b)", "relative_intensity": 0, "raman_active": true, "kinetic_energy": "O 79%"}, {"frequency_cm-1": 123, "symmetry": "B1 (∥ a)", "relative_intensity": 0, "raman_active": true, "kinetic_energy": "O 68%"}, {"frequency_cm-1": 134, "symmetry": "B2 (∥ b)", "relative_intensity": 0, "raman_active": true, "kinetic_energy": "O 72%, P 16%"}, {"frequency_cm-1": 135, "symmetry": "B1 (∥ a)", "relative_intensity": 0, "raman_active": true, "kinetic_energy": "O 71%"}, {"frequency_cm-1": 155, "symmetry": "B2 (∥ b)", "relative_intensity": 3, "raman_active": true, "kinetic_energy": "O 62%, N 24%"}, {"frequency_cm-1": 155, "symmetry": "A1 (∥ c)", "relative_intensity": 0, "raman_active": true, "kinetic_energy": "N 43%, O 39%"}, {"frequency_cm-1": 169, "symmetry": "B1 (∥ a)", "relative_intensity": 1, "raman_active": true, "kinetic_energy": "N 67%, H 27%", "motion": "shifts NH₄ groups"}, {"frequency_cm-1": 173, "symmetry": "A2", "relative_intensity": null, "raman_active": true, "kinetic_energy": "N 66%, H 26%", "motion": "shifts NH₄ groups"}, {"frequency_cm-1": 177, "symmetry": "B2 (∥ b)", "relative_intensity": 0, "raman_active": true, "kinetic_energy": "N 48%, O 20%, H 19%", "motion": "shifts NH₄ groups"}, {"frequency_cm-1": 179, "symmetry": "A1 (∥ c)", "relative_intensity": 0, "raman_active": true, "kinetic_energy": "N 42%, O 29%, H 27%"}, {"frequency_cm-1": 184, "symmetry": "B2 (∥ b)", "relative_intensity": 0, "raman_active": true, "kinetic_energy": "O 43%, N 29%"}, {"frequency_cm-1": 185, "symmetry": "A1 (∥ c)", "relative_intensity": 5, "raman_active": true, "kinetic_energy": "N 59%, H 25%", "motion": "shifts NH₄ groups"}, {"frequency_cm-1": 190, "symmetry": "A2", "relative_intensity": null, "raman_active": true, "kinetic_energy": "N 63%, H 22%", "motion": "shifts NH₄ groups"}, {"frequency_cm-1": 191, "symmetry": "B1 (∥ a)", "relative_intensity": 1, "raman_active": true, "kinetic_energy": "N 51%, O 32%, H 17%", "motion": "shifts NH₄ groups"}, {"frequency_cm-1": 202, "symmetry": "A1 (∥ c)", "relative_intensity": 2, "raman_active": true, "kinetic_energy": "N 49%, O 35%, H 15%", "motion": "shifts NH₄ groups"}, {"frequency_cm-1": 206, "symmetry": "B2 (∥ b)", "relative_intensity": 4, "raman_active": true, "kinetic_energy": "N 46%, O 36%", "motion": "shifts NH₄ groups"}, {"frequency_cm-1": 207, "symmetry": "A2", "relative_intensity": null, "raman_active": true, "kinetic_energy": "N 73%, H 19%", "motion": "shifts NH₄ groups"}, {"frequency_cm-1": 211, "symmetry": "B1 (∥ a)", "relative_intensity": 10, "raman_active": true, "kinetic_energy": "N 50%, O 27%, H 20%", "motion": "shifts NH₄ groups"}, {"frequency_cm-1": 220, "symmetry": "A1 (∥ c)", "relative_intensity": 0, "raman_active": true, "kinetic_energy": "O 67%, P 21%"}, {"frequency_cm-1": 222, "symmetry": "B2 (∥ b)", "relative_intensity": 0, "raman_active": true, "kinetic_energy": "O 69%, N 17%"}, {"frequency_cm-1": 227, "symmetry": "B1 (∥ a)", "relative_intensity": 1, "raman_active": true, "kinetic_energy": "O 73%, P 18%"}, {"frequency_cm-1": 235, "symmetry": "A2", "relative_intensity": null, "raman_active": true, "kinetic_energy": "O 89%"}, {"frequency_cm-1": 251, "symmetry": "A1 (∥ c)", "relative_intensity": 0, "raman_active": true, "kinetic_energy": "O 63%, H 27%"}, {"frequency_cm-1": 255, "symmetry": "A2", "relative_intensity": null, "raman_active": true, "kinetic_energy": "O 48%, H 25%, P 18%"}, {"frequency_cm-1": 269, "symmetry": "A1 (∥ c)", "relative_intensity": 2, "raman_active": true, "kinetic_energy": "O 69%, H 19%"}, {"frequency_cm-1": 270, "symmetry": "B1 (∥ a)", "relative_intensity": 0, "raman_active": true, "kinetic_energy": "H 66%, O 25%", "motion": "turns NH₄ groups"}, {"frequency_cm-1": 277, "symmetry": "B2 (∥ b)", "relative_intensity": 0, "raman_active": true, "kinetic_energy": "O 41%, N 34%, H 23%"}, {"frequency_cm-1": 280, "symmetry": "A2", "relative_intensity": null, "raman_active": true, "kinetic_energy": "O 47%, H 38%"}, {"frequency_cm-1": 285, "symmetry": "B1 (∥ a)", "relative_intensity": 0, "raman_active": true, "kinetic_energy": "O 63%, P 24%"}, {"frequency_cm-1": 302, "symmetry": "B2 (∥ b)", "relative_intensity": 0, "raman_active": true, "kinetic_energy": "H 77%", "motion": "turns NH₄ groups"}, {"frequency_cm-1": 306, "symmetry": "A1 (∥ c)", "relative_intensity": 0, "raman_active": true, "kinetic_energy": "O 46%, H 38%"}, {"frequency_cm-1": 309, "symmetry": "A2", "relative_intensity": null, "raman_active": true, "kinetic_energy": "O 64%, H 25%"}, {"frequency_cm-1": 312, "symmetry": "B1 (∥ a)", "relative_intensity": 0, "raman_active": true, "kinetic_energy": "O 68%, H 21%"}, {"frequency_cm-1": 321, "symmetry": "A2", "relative_intensity": null, "raman_active": true, "kinetic_energy": "O 60%, P 22%, H 15%"}, {"frequency_cm-1": 361, "symmetry": "B1 (∥ a)", "relative_intensity": 0, "raman_active": true, "kinetic_energy": "H 47%, O 43%"}, {"frequency_cm-1": 367, "symmetry": "A1 (∥ c)", "relative_intensity": 0, "raman_active": true, "kinetic_energy": "H 83%", "motion": "turns NH₄ groups"}, {"frequency_cm-1": 370, "symmetry": "A2", "relative_intensity": null, "raman_active": true, "kinetic_energy": "H 67%, O 24%", "motion": "turns NH₄ groups"}, {"frequency_cm-1": 374, "symmetry": "B2 (∥ b)", "relative_intensity": 0, "raman_active": true, "kinetic_energy": "H 83%", "motion": "turns NH₄ groups"}, {"frequency_cm-1": 392, "symmetry": "A1 (∥ c)", "relative_intensity": 0, "raman_active": true, "kinetic_energy": "O 67%, H 24%"}, {"frequency_cm-1": 404, "symmetry": "B1 (∥ a)", "relative_intensity": 0, "raman_active": true, "kinetic_energy": "O 61%, H 35%"}, {"frequency_cm-1": 405, "symmetry": "A2", "relative_intensity": null, "raman_active": true, "kinetic_energy": "O 58%, H 24%"}, {"frequency_cm-1": 413, "symmetry": "B2 (∥ b)", "relative_intensity": 0, "raman_active": true, "kinetic_energy": "O 88%"}, {"frequency_cm-1": 421, "symmetry": "B1 (∥ a)", "relative_intensity": 4, "raman_active": true, "kinetic_energy": "H 69%, O 20%", "motion": "turns NH₄ groups"}, {"frequency_cm-1": 428, "symmetry": "A2", "relative_intensity": null, "raman_active": true, "kinetic_energy": "O 52%, H 38%"}, {"frequency_cm-1": 437, "symmetry": "A1 (∥ c)", "relative_intensity": 0, "raman_active": true, "kinetic_energy": "O 56%, H 37%"}, {"frequency_cm-1": 446, "symmetry": "B2 (∥ b)", "relative_intensity": 0, "raman_active": true, "kinetic_energy": "H 93%", "motion": "turns NH₄ groups"}, {"frequency_cm-1": 447, "symmetry": "A1 (∥ c)", "relative_intensity": 0, "raman_active": true, "kinetic_energy": "O 55%, H 40%"}, {"frequency_cm-1": 456, "symmetry": "A2", "relative_intensity": null, "raman_active": true, "kinetic_energy": "O 56%, H 34%"}, {"frequency_cm-1": 469, "symmetry": "B2 (∥ b)", "relative_intensity": 6, "raman_active": true, "kinetic_energy": "O 81%"}, {"frequency_cm-1": 474, "symmetry": "B1 (∥ a)", "relative_intensity": 0, "raman_active": true, "kinetic_energy": "O 67%, H 23%"}, {"frequency_cm-1": 485, "symmetry": "A2", "relative_intensity": null, "raman_active": true, "kinetic_energy": "O 32%, Be 31%, H 20%"}, {"frequency_cm-1": 487, "symmetry": "A1 (∥ c)", "relative_intensity": 0, "raman_active": true, "kinetic_energy": "O 49%, Be 33%"}, {"frequency_cm-1": 508, "symmetry": "B1 (∥ a)", "relative_intensity": 1, "raman_active": true, "kinetic_energy": "O 58%, P 18%, Be 18%"}, {"frequency_cm-1": 509, "symmetry": "A2", "relative_intensity": null, "raman_active": true, "kinetic_energy": "O 64%, Be 21%"}, {"frequency_cm-1": 514, "symmetry": "B1 (∥ a)", "relative_intensity": 11, "raman_active": true, "kinetic_energy": "O 60%, Be 23%"}, {"frequency_cm-1": 525, "symmetry": "B2 (∥ b)", "relative_intensity": 3, "raman_active": true, "kinetic_energy": "O 61%, P 19%, Be 19%"}, {"frequency_cm-1": 535, "symmetry": "A1 (∥ c)", "relative_intensity": 24, "raman_active": true, "kinetic_energy": "O 66%, Be 18%, P 16%"}, {"frequency_cm-1": 551, "symmetry": "A1 (∥ c)", "relative_intensity": 0, "raman_active": true, "kinetic_energy": "O 63%, P 18%, Be 16%"}, {"frequency_cm-1": 557, "symmetry": "B2 (∥ b)", "relative_intensity": 17, "raman_active": true, "kinetic_energy": "O 73%"}, {"frequency_cm-1": 557, "symmetry": "A2", "relative_intensity": null, "raman_active": true, "kinetic_energy": "O 64%, P 19%, Be 15%"}, {"frequency_cm-1": 619, "symmetry": "B2 (∥ b)", "relative_intensity": 0, "raman_active": true, "kinetic_energy": "O 66%, P 30%"}, {"frequency_cm-1": 635, "symmetry": "B1 (∥ a)", "relative_intensity": 12, "raman_active": true, "kinetic_energy": "O 67%, P 30%"}, {"frequency_cm-1": 685, "symmetry": "B1 (∥ a)", "relative_intensity": 22, "raman_active": true, "kinetic_energy": "Be 79%", "motion": "stretches Be–O"}, {"frequency_cm-1": 689, "symmetry": "B2 (∥ b)", "relative_intensity": 0, "raman_active": true, "kinetic_energy": "Be 74%, O 17%", "motion": "stretches Be–O"}, {"frequency_cm-1": 721, "symmetry": "A2", "relative_intensity": null, "raman_active": true, "kinetic_energy": "Be 61%, O 29%", "motion": "stretches Be–O"}, {"frequency_cm-1": 728, "symmetry": "B2 (∥ b)", "relative_intensity": 7, "raman_active": true, "kinetic_energy": "Be 71%, O 19%", "motion": "stretches Be–O"}, {"frequency_cm-1": 736, "symmetry": "A1 (∥ c)", "relative_intensity": 13, "raman_active": true, "kinetic_energy": "Be 70%, O 18%", "motion": "stretches Be–O"}, {"frequency_cm-1": 737, "symmetry": "A1 (∥ c)", "relative_intensity": 11, "raman_active": true, "kinetic_energy": "Be 71%, O 17%", "motion": "stretches Be–O"}, {"frequency_cm-1": 742, "symmetry": "A2", "relative_intensity": null, "raman_active": true, "kinetic_energy": "Be 69%, O 22%", "motion": "stretches Be–O"}, {"frequency_cm-1": 743, "symmetry": "B1 (∥ a)", "relative_intensity": 0, "raman_active": true, "kinetic_energy": "Be 66%, O 24%", "motion": "stretches Be–O"}, {"frequency_cm-1": 744, "symmetry": "B2 (∥ b)", "relative_intensity": 15, "raman_active": true, "kinetic_energy": "Be 71%", "motion": "stretches Be–O"}, {"frequency_cm-1": 749, "symmetry": "B1 (∥ a)", "relative_intensity": 0, "raman_active": true, "kinetic_energy": "Be 61%, O 33%", "motion": "stretches Be–O"}, {"frequency_cm-1": 769, "symmetry": "A1 (∥ c)", "relative_intensity": 0, "raman_active": true, "kinetic_energy": "Be 55%, O 32%", "motion": "stretches Be–O"}, {"frequency_cm-1": 793, "symmetry": "A2", "relative_intensity": null, "raman_active": true, "kinetic_energy": "Be 55%, O 36%", "motion": "stretches Be–O"}, {"frequency_cm-1": 1014, "symmetry": "B2 (∥ b)", "relative_intensity": 3, "raman_active": true, "kinetic_energy": "O 60%, P 40%", "motion": "stretches P–O"}, {"frequency_cm-1": 1014, "symmetry": "A1 (∥ c)", "relative_intensity": 53, "raman_active": true, "kinetic_energy": "O 60%, P 39%", "motion": "stretches P–O"}, {"frequency_cm-1": 1016, "symmetry": "A2", "relative_intensity": null, "raman_active": true, "kinetic_energy": "O 59%, P 40%", "motion": "stretches P–O"}, {"frequency_cm-1": 1020, "symmetry": "A1 (∥ c)", "relative_intensity": 0, "raman_active": true, "kinetic_energy": "O 81%, P 18%", "motion": "stretches P–O"}, {"frequency_cm-1": 1023, "symmetry": "B1 (∥ a)", "relative_intensity": 0, "raman_active": true, "kinetic_energy": "O 60%, P 39%", "motion": "stretches P–O"}, {"frequency_cm-1": 1032, "symmetry": "B2 (∥ b)", "relative_intensity": 23, "raman_active": true, "kinetic_energy": "O 76%, P 19%", "motion": "stretches P–O"}, {"frequency_cm-1": 1052, "symmetry": "A2", "relative_intensity": null, "raman_active": true, "kinetic_energy": "O 77%", "motion": "stretches P–O"}, {"frequency_cm-1": 1061, "symmetry": "B1 (∥ a)", "relative_intensity": 9, "raman_active": true, "kinetic_energy": "O 77%", "motion": "stretches P–O and Be–O"}, {"frequency_cm-1": 1094, "symmetry": "B1 (∥ a)", "relative_intensity": 49, "raman_active": true, "kinetic_energy": "O 65%, P 31%", "motion": "stretches P–O"}, {"frequency_cm-1": 1096, "symmetry": "A1 (∥ c)", "relative_intensity": 0, "raman_active": true, "kinetic_energy": "O 60%, P 39%", "motion": "stretches P–O"}, {"frequency_cm-1": 1097, "symmetry": "B2 (∥ b)", "relative_intensity": 35, "raman_active": true, "kinetic_energy": "O 76%, P 20%", "motion": "stretches P–O"}, {"frequency_cm-1": 1103, "symmetry": "A1 (∥ c)", "relative_intensity": 0, "raman_active": true, "kinetic_energy": "O 80%, P 20%", "motion": "stretches P–O"}, {"frequency_cm-1": 1104, "symmetry": "A2", "relative_intensity": null, "raman_active": true, "kinetic_energy": "O 71%, P 26%", "motion": "stretches P–O"}, {"frequency_cm-1": 1186, "symmetry": "B2 (∥ b)", "relative_intensity": 0, "raman_active": true, "kinetic_energy": "O 66%, P 31%", "motion": "stretches P–O"}, {"frequency_cm-1": 1190, "symmetry": "B1 (∥ a)", "relative_intensity": 6, "raman_active": true, "kinetic_energy": "O 67%, P 31%", "motion": "stretches P–O"}, {"frequency_cm-1": 1197, "symmetry": "A2", "relative_intensity": null, "raman_active": true, "kinetic_energy": "O 64%, P 34%", "motion": "stretches P–O"}, {"frequency_cm-1": 1444, "symmetry": "B1 (∥ a)", "relative_intensity": 7, "raman_active": true, "kinetic_energy": "H 86%", "motion": "bends NH₄ groups"}, {"frequency_cm-1": 1446, "symmetry": "B2 (∥ b)", "relative_intensity": 8, "raman_active": true, "kinetic_energy": "H 87%", "motion": "bends NH₄ groups"}, {"frequency_cm-1": 1448, "symmetry": "A1 (∥ c)", "relative_intensity": 0, "raman_active": true, "kinetic_energy": "H 87%", "motion": "bends NH₄ groups"}, {"frequency_cm-1": 1461, "symmetry": "A2", "relative_intensity": null, "raman_active": true, "kinetic_energy": "H 88%", "motion": "bends NH₄ groups"}, {"frequency_cm-1": 1469, "symmetry": "B1 (∥ a)", "relative_intensity": 6, "raman_active": true, "kinetic_energy": "H 87%", "motion": "bends NH₄ groups"}, {"frequency_cm-1": 1477, "symmetry": "A1 (∥ c)", "relative_intensity": 2, "raman_active": true, "kinetic_energy": "H 88%", "motion": "bends NH₄ groups"}, {"frequency_cm-1": 1480, "symmetry": "A2", "relative_intensity": null, "raman_active": true, "kinetic_energy": "H 87%", "motion": "bends NH₄ groups"}, {"frequency_cm-1": 1480, "symmetry": "B2 (∥ b)", "relative_intensity": 0, "raman_active": true, "kinetic_energy": "H 88%", "motion": "bends NH₄ groups"}, {"frequency_cm-1": 1496, "symmetry": "A2", "relative_intensity": null, "raman_active": true, "kinetic_energy": "H 86%", "motion": "bends NH₄ groups"}, {"frequency_cm-1": 1499, "symmetry": "A1 (∥ c)", "relative_intensity": 14, "raman_active": true, "kinetic_energy": "H 86%", "motion": "bends NH₄ groups"}, {"frequency_cm-1": 1511, "symmetry": "B1 (∥ a)", "relative_intensity": 0, "raman_active": true, "kinetic_energy": "H 86%", "motion": "bends NH₄ groups"}, {"frequency_cm-1": 1513, "symmetry": "B2 (∥ b)", "relative_intensity": 0, "raman_active": true, "kinetic_energy": "H 87%", "motion": "bends NH₄ groups"}, {"frequency_cm-1": 1720, "symmetry": "A2", "relative_intensity": null, "raman_active": true, "kinetic_energy": "H 100%", "motion": "bends NH₄ groups"}, {"frequency_cm-1": 1722, "symmetry": "B2 (∥ b)", "relative_intensity": 0, "raman_active": true, "kinetic_energy": "H 100%", "motion": "bends NH₄ groups"}, {"frequency_cm-1": 1724, "symmetry": "A1 (∥ c)", "relative_intensity": 0, "raman_active": true, "kinetic_energy": "H 100%", "motion": "bends NH₄ groups"}, {"frequency_cm-1": 1725, "symmetry": "B1 (∥ a)", "relative_intensity": 1, "raman_active": true, "kinetic_energy": "H 99%", "motion": "bends NH₄ groups"}, {"frequency_cm-1": 1725, "symmetry": "A1 (∥ c)", "relative_intensity": 1, "raman_active": true, "kinetic_energy": "H 100%", "motion": "bends NH₄ groups"}, {"frequency_cm-1": 1729, "symmetry": "B2 (∥ b)", "relative_intensity": 0, "raman_active": true, "kinetic_energy": "H 100%", "motion": "bends NH₄ groups"}, {"frequency_cm-1": 1734, "symmetry": "B1 (∥ a)", "relative_intensity": 0, "raman_active": true, "kinetic_energy": "H 100%", "motion": "bends NH₄ groups"}, {"frequency_cm-1": 1739, "symmetry": "A2", "relative_intensity": null, "raman_active": true, "kinetic_energy": "H 99%", "motion": "bends NH₄ groups"}, {"frequency_cm-1": 3127, "symmetry": "A1 (∥ c)", "relative_intensity": 11, "raman_active": true, "kinetic_energy": "H 94%", "motion": "stretches N–H"}, {"frequency_cm-1": 3129, "symmetry": "B1 (∥ a)", "relative_intensity": 14, "raman_active": true, "kinetic_energy": "H 95%", "motion": "stretches N–H"}, {"frequency_cm-1": 3135, "symmetry": "B2 (∥ b)", "relative_intensity": 32, "raman_active": true, "kinetic_energy": "H 96%", "motion": "stretches N–H"}, {"frequency_cm-1": 3139, "symmetry": "A2", "relative_intensity": null, "raman_active": true, "kinetic_energy": "H 92%", "motion": "stretches N–H antisymmetrically"}, {"frequency_cm-1": 3155, "symmetry": "A1 (∥ c)", "relative_intensity": 0, "raman_active": true, "kinetic_energy": "H 93%", "motion": "stretches N–H antisymmetrically"}, {"frequency_cm-1": 3169, "symmetry": "A2", "relative_intensity": null, "raman_active": true, "kinetic_energy": "H 96%", "motion": "stretches N–H"}, {"frequency_cm-1": 3171, "symmetry": "B1 (∥ a)", "relative_intensity": 100, "raman_active": true, "kinetic_energy": "H 92%", "motion": "stretches N–H antisymmetrically"}, {"frequency_cm-1": 3182, "symmetry": "B2 (∥ b)", "relative_intensity": 4, "raman_active": true, "kinetic_energy": "H 91%", "motion": "stretches N–H antisymmetrically"}, {"frequency_cm-1": 3383, "symmetry": "B2 (∥ b)", "relative_intensity": 28, "raman_active": true, "kinetic_energy": "H 95%", "motion": "stretches N–H"}, {"frequency_cm-1": 3384, "symmetry": "B1 (∥ a)", "relative_intensity": 0, "raman_active": true, "kinetic_energy": "H 95%", "motion": "stretches N–H"}, {"frequency_cm-1": 3388, "symmetry": "A1 (∥ c)", "relative_intensity": 0, "raman_active": true, "kinetic_energy": "H 95%", "motion": "stretches N–H"}, {"frequency_cm-1": 3399, "symmetry": "A2", "relative_intensity": null, "raman_active": true, "kinetic_energy": "H 94%", "motion": "stretches N–H"}, {"frequency_cm-1": 3414, "symmetry": "A2", "relative_intensity": null, "raman_active": true, "kinetic_energy": "H 92%", "motion": "stretches N–H antisymmetrically"}, {"frequency_cm-1": 3415, "symmetry": "B2 (∥ b)", "relative_intensity": 0, "raman_active": true, "kinetic_energy": "H 92%", "motion": "stretches N–H antisymmetrically"}, {"frequency_cm-1": 3415, "symmetry": "A1 (∥ c)", "relative_intensity": 43, "raman_active": true, "kinetic_energy": "H 92%", "motion": "stretches N–H antisymmetrically"}, {"frequency_cm-1": 3416, "symmetry": "B1 (∥ a)", "relative_intensity": 0, "raman_active": true, "kinetic_energy": "H 92%", "motion": "stretches N–H antisymmetrically"}]}, "ground_state": {"method": "r²SCAN", "program": "dft", "energy_above_hull_meV_per_atom": 0, "magnetic_order": "none"}, "notes_on_the_results": {"notes": ["The Born charges, as means over directions and each element's atoms, are −0.72 for N, 0.51 for H, 2.08 for Be, 3.47 for P and −1.72 for O. A line's dipole needn't follow from the mean Born charges, since their principal values run from 0.23 to 1.19 for H and from −2.80 to −1.04 for O."]}, "run_times": {"this_property": ["r²SCAN DFPT Γ-point phonons, permittivity and Born charges with their ground state (44 atoms, 24 k-points, further k-points of its own for the field's response): 90 s on 16 vCPUs (AMD EPYC)."]}}